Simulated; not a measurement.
{"material": "amorphous Sr₃₇Al₃₅Si₂₈ oxide", "family": "silicate glasses and oxynitrides", "design": {"base": "Al", "second": "Si", "second_percent": 28, "third": "Sr", "third_percent": 37, "fourth": null, "fourth_percent": 0, "nitrogen": 0}, "nominal_atomic_percent": {"Al": 14.26, "O": 59.27, "Si": 11.41, "Sr": 15.07}, "method": "One cell of this glass, which learned potentials quenched from the melt and DFT then relaxed. One cell's values scatter about the glass's. Springs kept the hot anions from pairing. So fast a quench leaves more disorder than a real glass has, and the composition may really crystallise or unmix. VASP then calculated the cells in r²SCAN+rVV10 at one k-point, without spin. A cell counts as relaxed if no force is over 0.15 eV/Å. A learned potential proposes how the ions follow a strain or a field, and directions in which it slides are pinned. That can leave one cell's modulus a fifth too high. The moduli are Voigt's averages, an upper bound. Neighbours are counted within 1.32 times the cation's usual distance to its three nearest anions, and their means are over the cations. The mean bond length averages each kind of bond's median. The formation energy is from the elements' crystals and molecules, whose runs had their own cutoff and k-meshes, with no correction. The electrons' responses are plain r²SCAN's. The spectrum is of independent electrons on a finer mesh, with the empty bands raised by HSE06's shift. Tauc's line is fitted where α is 30,000 to 200,000 per cm, and no gap is given where it ends well below the cells' lowest transitions. The index is at 633 nm, from ε∞ in a finite field, with that spectrum's dispersion.", "check_against_measurements": {"summary": "Against measurements on dense films and bulk glasses of oxides and oxynitrides, this method's mean error, and its root-mean-square error in a change, were: density 1% low and 5% (45 cases); Young's modulus 18% low and 21% (29 cases); index 1% high and 3% (34 cases); dielectric constant κ 3% low and 37% (76 cases); Tauc gap 13% low and 23% (31 cases, and 1 with no value). Over amorphous materials of all sorts, they were 1% high and 2% for 50 bond lengths, and 1% high and 13% for 53 coordination numbers. No formation energy or thermal conductivity was compared.", "properties": {"density": {"bar": "met", "least_change_taken_as_resolved": "12%"}, "Young's modulus": {"bar": "missed, with an error in a change of 21% (23% among films), against a bar of 11% and 64% for predicting no change", "least_change_taken_as_resolved": "26%"}, "refractive index": {"bar": "missed, with an error in a change of 4.1% among films, against a bar of 3.5% and 19% for predicting no change", "least_change_taken_as_resolved": "7%"}, "dielectric constant κ": {"bar": "missed, with an error in a change of 37% (45% among films), against a bar of 15% and 90% for predicting no change", "least_change_taken_as_resolved": "57%"}, "Tauc gap": {"bar": "missed, with an error in a change of 23%, against a bar of 9% and 39% for predicting no change", "least_change_taken_as_resolved": "26%"}, "mean bond length": {"bar": "missed, with an error in a change of 2.7% among films, against a bar of 2% and 22% for predicting no change", "least_change_taken_as_resolved": "4%"}, "mean coordination number": {"bar": "missed, with an error in a change of 13% (15% among films), against a bar of 10% and 69% for predicting no change", "least_change_taken_as_resolved": "17%"}}}, "atoms_in_the_cell": {"Al": 14, "O": 58, "Si": 11, "Sr": 15}, "density_g_per_cm3": 3.499, "youngs_modulus_gpa": 78.414, "mean_coordination": 5.05, "mean_bond_length_angstrom": 2.152, "formation_energy_ev_per_atom": -3.251, "static_dielectric_constant": 8.512, "refractive_index": 1.647, "tauc_gap_ev": 5.771, "bulk_modulus_gpa": 60.447, "shear_modulus_gpa": 30.54, "electronic_dielectric_constant": 2.666, "hse06_gap_between_levels_at_gamma_ev": 4.832, "failures": [], "structure_from_the_learned_potential": {"cubic_cell_side_angstrom": 11.182, "positions_angstrom": {"Al": [[8.878, 6.956, 6.439], [0.52, 5.814, 7.137], [7.776, 3.821, 9.993], [2.689, 10.388, 8.846], [6.072, 8.03, 1.762], [8.915, 2.371, 1.494], [7.953, 8.943, 8.435], [3.065, 2.172, 7.887], [9.362, 1.419, 9.717], [9.993, 1.167, 4.208], [7.183, 8.811, 4.52], [9.458, 9.918, 5.95], [4.703, 10.503, 0.001], [11.105, 0.573, 1.302]], "O": [[1.547, 6.033, 8.559], [3.658, 9.613, 10.123], [7.573, 7.46, 7.51], [5.531, 0.664, 10.403], [10.943, 2.096, 5.33], [3.499, 5.735, 10.307], [2.961, 6.407, 4.078], [1.456, 8.541, 4.05], [8.365, 1.661, 4.639], [9.256, 7.304, 0.768], [8.362, 5.642, 5.419], [3.351, 2.494, 2.328], [6.199, 3.601, 9.148], [7.398, 8.176, 2.899], [7.663, 2.973, 0.326], [6.337, 9.914, 8.796], [10.914, 9.953, 6.946], [9.008, 2.966, 9.018], [3.392, 5.36, 1.712], [2.634, 0.972, 9.043], [1.313, 6.712, 5.895], [10.17, 10.65, 4.523], [10.862, 10.052, 1.305], [0.236, 6.279, 3.412], [8.153, 10.139, 7.046], [10.215, 6.585, 7.488], [6.632, 6.643, 0.781], [9.655, 9.288, 9.18], [7.618, 8.067, 10.067], [10.044, 1.571, 0.179], [4.118, 6.135, 7.822], [3.259, 10.056, 7.192], [1.328, 4.589, 0.232], [7.822, 0.978, 2.143], [1.074, 9.674, 9.164], [2.045, 1.982, 6.48], [6.653, 3.58, 6.539], [1.771, 3.757, 4.594], [3.861, 0.114, 1.292], [0.336, 4.088, 6.837], [2.838, 3.761, 8.629], [6.713, 1.269, 8.035], [10.469, 1.542, 2.601], [5.291, 5.3, 3.654], [5.754, 8.379, 5.412], [7.122, 10.567, 4.284], [5.852, 9.376, 0.689], [4.504, 7.633, 2.402], [8.078, 0.289, 10.004], [1.787, 7.205, 0.528], [8.262, 5.481, 10.193], [5.819, 1.635, 3.733], [4.618, 2.241, 7.161], [8.884, 8.358, 5.212], [10.662, 0.624, 8.867], [2.122, 0.176, 3.208], [1.503, 1.223, 0.894], [9.307, 3.844, 2.325]], "Si": [[6.043, 2.774, 7.766], [4.111, 6.147, 2.947], [10.851, 10.212, 8.552], [1.391, 6.922, 4.291], [2.719, 1.068, 2.017], [2.432, 5.74, 0.424], [7.243, 0.915, 3.699], [8.005, 6.815, 11.038], [1.014, 3.04, 5.781], [6.639, 0.248, 9.306], [3.03, 5.371, 8.763]], "Sr": [[0.537, 3.978, 2.524], [5.736, 10.738, 6.427], [1.445, 10.819, 5.414], [2.295, 9.197, 1.768], [7.906, 5.506, 3.0], [6.095, 5.92, 6.249], [11.101, 7.339, 10.05], [10.212, 8.402, 2.986], [3.453, 7.93, 6.187], [9.036, 3.453, 6.446], [5.556, 2.211, 1.216], [4.15, 3.118, 4.558], [5.192, 7.669, 9.776], [1.042, 2.593, 10.097], [8.465, 9.869, 0.548]]}}, "structure_relaxed_by_dft": {"cubic_cell_side_angstrom": 11.16, "positions_angstrom": {"Al": [[8.852, 6.939, 6.432], [0.505, 5.794, 7.142], [7.762, 3.817, 9.978], [2.686, 10.377, 8.848], [6.06, 8.019, 1.757], [8.913, 2.357, 1.495], [7.936, 8.934, 8.415], [3.063, 2.155, 7.886], [9.341, 1.409, 9.688], [9.972, 1.157, 4.192], [7.167, 8.788, 4.512], [9.442, 9.891, 5.931], [4.7, 10.495, 0.005], [11.094, 0.563, 1.288]], "O": [[1.538, 6.021, 8.555], [3.654, 9.591, 10.118], [7.544, 7.447, 7.496], [5.514, 0.679, 10.373], [10.921, 2.085, 5.312], [3.494, 5.746, 10.292], [2.984, 6.364, 4.095], [1.491, 8.508, 4.063], [8.345, 1.651, 4.623], [9.243, 7.296, 0.77], [8.344, 5.63, 5.4], [3.348, 2.516, 2.326], [6.182, 3.589, 9.142], [7.39, 8.148, 2.894], [7.661, 2.982, 0.342], [6.316, 9.896, 8.769], [10.899, 9.917, 6.921], [8.987, 2.96, 9.0], [3.369, 5.349, 1.711], [2.623, 0.976, 9.062], [1.31, 6.664, 5.892], [10.144, 10.618, 4.5], [10.869, 10.016, 1.298], [0.262, 6.254, 3.388], [8.139, 10.13, 7.028], [10.184, 6.58, 7.485], [6.614, 6.634, 0.772], [9.635, 9.275, 9.161], [7.607, 8.067, 10.047], [10.024, 1.555, 0.171], [4.11, 6.134, 7.803], [3.262, 10.07, 7.187], [1.315, 4.588, 0.218], [7.801, 0.97, 2.129], [1.077, 9.654, 9.148], [2.035, 1.968, 6.485], [6.621, 3.584, 6.522], [1.764, 3.76, 4.606], [3.859, 0.126, 1.296], [0.318, 4.065, 6.856], [2.849, 3.753, 8.611], [6.723, 1.269, 8.011], [10.436, 1.521, 2.582], [5.306, 5.277, 3.614], [5.728, 8.364, 5.397], [7.097, 10.536, 4.266], [5.858, 9.379, 0.697], [4.491, 7.623, 2.392], [8.064, 0.278, 9.993], [1.771, 7.206, 0.538], [8.256, 5.475, 10.168], [5.794, 1.626, 3.728], [4.611, 2.203, 7.151], [8.861, 8.334, 5.204], [10.642, 0.627, 8.828], [2.119, 0.204, 3.213], [1.501, 1.241, 0.889], [9.307, 3.822, 2.343]], "Si": [[6.029, 2.766, 7.754], [4.109, 6.131, 2.934], [10.834, 10.19, 8.527], [1.411, 6.884, 4.291], [2.718, 1.087, 2.012], [2.419, 5.74, 0.421], [7.219, 0.904, 3.684], [7.992, 6.81, 11.012], [1.004, 3.029, 5.788], [6.628, 0.249, 9.284], [3.027, 5.365, 8.751]], "Sr": [[0.556, 3.956, 2.515], [5.698, 10.737, 6.396], [1.447, 10.805, 5.407], [2.301, 9.183, 1.775], [7.879, 5.474, 2.971], [6.071, 5.916, 6.209], [11.077, 7.348, 10.05], [10.207, 8.356, 2.975], [3.428, 7.934, 6.187], [9.0, 3.444, 6.414], [5.549, 2.234, 1.211], [4.135, 3.12, 4.56], [5.195, 7.662, 9.724], [1.01, 2.614, 10.056], [8.453, 9.858, 0.572]]}}, "run_times": ["melt and quench on the learned potential PET-MAD-S 1.6 (with VASP's single points, to correct its pressure), 6 runs (96 to 101 atoms): 5,260 to 6,472 s each on 4 vCPUs (AMD EPYC).", "r²SCAN+rVV10 relaxation in VASP, 6 runs (96 to 101 atoms): 489 to 2,014 s each on 16 vCPUs (AMD EPYC, Intel Xeon).", "r²SCAN response to a field in VASP, 4 runs (98 to 101 atoms): 697 to 1,885 s each on 16 vCPUs (AMD EPYC, Intel Xeon).", "r²SCAN response to a field in VASP (again, by damped steps, as the Born charges had missed their sum rule), 2 runs (98 to 101 atoms): 2,375 to 2,899 s each on 16 vCPUs (AMD EPYC).", "r²SCAN+rVV10 force constants in VASP, 4 runs (98 to 101 atoms): 644 to 1,050 s each on 16 vCPUs (AMD EPYC).", "r²SCAN+rVV10 elastic constants in VASP, 6 runs (96 to 101 atoms): 613 to 1,692 s each on 16 vCPUs (AMD EPYC, Intel Xeon).", "HSE06 levels in VASP, 4 runs (98 to 101 atoms): 191 to 369 s each on 16 vCPUs (AMD EPYC).", "r²SCAN optical spectrum in VASP, 4 runs (98 to 101 atoms): 728 to 1,068 s each on 16 vCPUs (AMD EPYC, Intel Xeon)."]}